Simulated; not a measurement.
{"formula": "Co3AlC", "space_group": "Pm-3m", "property": "plasma frequency and Fermi velocity", "method": {"name": "r²SCAN", "program": "The DFT code and BoltzTraP2 26.3.1", "known_error": "In our tests on 28 metals, its plasma frequencies missed the measured ones by 13% in the median and were mostly too high, most of all in the magnets Fe and FeSn, at 1.7 and 2.6 times the measured."}, "notes": ["BoltzTraP2 interpolated the bands from 146 irreducible k-points. The sums over the Fermi surface are at 300 K, without spin–orbit coupling. The plasma frequency is Drude's, unscreened. All electrons are taken to have one mean free path λ, which isn't calculated. Correlations that make electrons heavier are left out.", "These are the figures of the magnetic order that is given, and can change much with that order.", "The remaining notes are on the crystal's structure and ground state.", "r²SCAN puts the magnetic metals Cr, Fe and Co too low in energy beside many of their compounds, so one that has been made can seem unstable, most of all where that element is among its competing phases.", "r²SCAN can give a metal moments that are too large, or that the real one lacks, and can choose the wrong order."], "structure": {"cell": {"a": 3.718}, "sites": [["Co", "3c", 0, 0.5, 0.5], ["Al", "1a", 0, 0, 0], ["C", "1b", 0.5, 0.5, 0.5]], "relaxed_in": "r²SCAN", "starting_structure": "a calculated one from the Materials Project"}, "values": {"plasma_frequency_eV": 3.84, "rms_fermi_velocity_1e5_m_per_s": 4.08, "resistivity_times_mean_free_path_1e-16_ohm_m2": 14.2, "spin_polarisation_of_current_percent": 30}, "ground_state": {"method": "r²SCAN", "program": "dft", "energy_above_hull_meV_per_atom": 112, "magnetic_order": "ferromagnetic"}, "notes_on_the_results": {"notes": ["The mean plasma frequency is 3.10 eV for the majority spin and 2.27 eV for the minority spin, which add in squares. In these sums the two spins have 0.17 and 0.18 states per eV and atom, with root-mean-square velocities of 4.78 and 3.33 × 10⁵ m/s. With one relaxation time, the current's spin polarisation is 30%, in favour of the majority spin."]}, "run_times": {"this_property": ["r²SCAN single point with band energies, 3 runs (5 atoms, 2,048 k-points, spin-polarised): from 9 s (bands at 60 k-points) to 21 s (bands at 320 k-points) on 4 vCPUs (AMD EPYC), summing to 48 s.", "BoltzTraP2, band interpolation and Boltzmann transport, 2 runs (5 atoms, 4 bands): 6 s (60 irreducible k-points) and 6 s (146 irreducible k-points) on 4 vCPUs (AMD EPYC).", "Together these used 4.0 vCPU-minutes."]}}